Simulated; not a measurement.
{"series": "addition to dangling bonds, as the reaction changes (crystal: 4H-SiC; face: (000-1); cover of the other sites: H; other atom's group: H; at a bare C atom)", "what_changes": "the reaction", "about": "These values are gathered from the members' own records, and the series may have further members that aren't given here. A pair of members is compared in the methods that have both. The methods disagree on it if two put it in opposite orders, each by more than any stated margin, and it's otherwise too close to tell if one is within that margin. Signs are counted likewise. A percentage is null where the mean size is within the margin. Agreement between methods doesn't show that they're right.", "quantities": [{"quantity": "the barrier from the lowest earlier minimum on the surface to the saddle, in eV", "methods_and_checks": ["Plane-wave PAW DFT on slabs in the DFT code, with no zero-point terms. A learned potential proposed the structures, r²SCAN+rVV10 converged them, and any other method is a single point on those. This sort of step missed our check against measurements. Against the measured activation energy of acetylene's sticking on Si(001), with zero-point terms added and the lowest of our mechanisms, r²SCAN+rVV10 was 0.50 eV too low (311% of its size). On the same structures the error was 0.48 eV (302%) in HSE06-D3(BJ), 0.41 eV (255%) in rev-vdW-DF2, 0.01 eV (6%) in RPBE. An apparent activation energy of sticking is only a rough measure of the saddle's energy from the gas. RPBE has no dispersion term, so can put a state that dispersion binds, as it does a large adsorbed molecule, far too high. The methods' agreement is therefore also counted without it. A value “on a cluster” is a hybrid's on the slab, corrected to the named method on a cluster that is cut from it, and so isn't independent of that hybrid's."], "members": [{"member": "C₂H₂(g) → C₂H₂*", "r²SCAN+rVV10": 0.19, "CCSD(T) on a cluster": 0.28, "HSE06-D3(BJ)": 0.21, "rev-vdW-DF2": 0.17, "RPBE": 0.42, "ωB97M-V on a cluster": 0.29}, {"member": "C₂H₄(g) → C₂H₄*", "r²SCAN+rVV10": 0.1, "CCSD(T) on a cluster": 0.18, "HSE06-D3(BJ)": 0.12, "rev-vdW-DF2": 0.1, "RPBE": 0.34, "ωB97M-V": 0.21}, {"member": "SiCl₂(g) → SiCl₂*", "note": "A path with no barrier was found."}, {"member": "SiHCl(g) → SiHCl*", "note": "A path with no barrier was found."}, {"member": "SiH₂(g) → SiH₂*", "note": "A path with no barrier was found."}], "agreement": {"margin": 0.03, "all methods but CCSD(T) on a cluster and RPBE and ωB97M-V on a cluster": {"on_each_member's_sign": {"agree": 2, "disagree": 0}, "on_each_pair's_order": {"agree": 1, "disagree": 0}}, "all methods": {"on_each_member's_sign": {"agree": 2, "disagree": 0}, "on_each_pair's_order": {"agree": 1, "disagree": 0}}, "HSE06-D3(BJ) against r²SCAN+rVV10": {"on_each_member's_sign": {"agree": 2, "disagree": 0}, "on_each_pair's_order": {"agree": 1, "disagree": 0}, "mean_difference": 0.02, "mean_absolute_difference_as_percent_of_the_mean_size": 13.8, "mean_absolute_difference_in_changes_between_members_as_percent_of_their_mean_size": 0.0}, "rev-vdW-DF2 against r²SCAN+rVV10": {"on_each_member's_sign": {"agree": 2, "disagree": 0}, "on_each_pair's_order": {"agree": 1, "disagree": 0}, "mean_difference": -0.01, "mean_absolute_difference_as_percent_of_the_mean_size": 6.9, "mean_absolute_difference_in_changes_between_members_as_percent_of_their_mean_size": 22.2}, "CCSD(T) on a cluster against r²SCAN+rVV10": {"on_each_member's_sign": {"agree": 2, "disagree": 0}, "on_each_pair's_order": {"agree": 1, "disagree": 0}, "mean_difference": 0.085, "mean_absolute_difference_as_percent_of_the_mean_size": 58.6, "mean_absolute_difference_in_changes_between_members_as_percent_of_their_mean_size": 11.1}, "RPBE against r²SCAN+rVV10": {"on_each_member's_sign": {"agree": 2, "disagree": 0}, "on_each_pair's_order": {"agree": 1, "disagree": 0}, "mean_difference": 0.235, "mean_absolute_difference_as_percent_of_the_mean_size": 162.1, "mean_absolute_difference_in_changes_between_members_as_percent_of_their_mean_size": 11.1}}}, {"quantity": "the largest rise on the whole way from the reactants to the products, any desorption included, in eV", "methods_and_checks": ["Plane-wave PAW DFT on slabs in the DFT code, with no zero-point terms. A learned potential proposed the structures, r²SCAN+rVV10 converged them, and any other method is a single point on those. This sort of step missed our check against measurements. Against the measured activation energy of acetylene's sticking on Si(001), with zero-point terms added and the lowest of our mechanisms, r²SCAN+rVV10 was 0.50 eV too low (311% of its size). On the same structures the error was 0.48 eV (302%) in HSE06-D3(BJ), 0.41 eV (255%) in rev-vdW-DF2, 0.01 eV (6%) in RPBE. An apparent activation energy of sticking is only a rough measure of the saddle's energy from the gas. RPBE has no dispersion term, so can put a state that dispersion binds, as it does a large adsorbed molecule, far too high. The methods' agreement is therefore also counted without it. A value “on a cluster” is a hybrid's on the slab, corrected to the named method on a cluster that is cut from it, and so isn't independent of that hybrid's."], "members": [{"member": "C₂H₂(g) → C₂H₂*", "r²SCAN+rVV10": 0.19, "CCSD(T) on a cluster": 0.28, "HSE06-D3(BJ)": 0.21, "rev-vdW-DF2": 0.17, "RPBE": 0.42, "ωB97M-V on a cluster": 0.29}, {"member": "C₂H₄(g) → C₂H₄*", "r²SCAN+rVV10": 0.1, "CCSD(T) on a cluster": 0.18, "HSE06-D3(BJ)": 0.12, "rev-vdW-DF2": 0.1, "RPBE": 0.49, "ωB97M-V": 0.21}, {"member": "SiCl₂(g) → SiCl₂*", "note": "No saddle was found.", "r²SCAN+rVV10": 0.0}, {"member": "SiHCl(g) → SiHCl*", "note": "No saddle was found.", "r²SCAN+rVV10": 0.0}, {"member": "SiH₂(g) → SiH₂*", "note": "No saddle was found. Its own record lists a doubt.", "r²SCAN+rVV10": 0.0}], "agreement": {"margin": 0.03, "all methods but CCSD(T) on a cluster and RPBE and ωB97M-V on a cluster": {"on_each_member's_sign": {"agree": 2, "disagree": 0}, "on_each_pair's_order": {"agree": 1, "disagree": 0}}, "all methods": {"on_each_member's_sign": {"agree": 2, "disagree": 0}, "on_each_pair's_order": {"agree": 0, "disagree": 1}}, "HSE06-D3(BJ) against r²SCAN+rVV10": {"on_each_member's_sign": {"agree": 2, "disagree": 0}, "on_each_pair's_order": {"agree": 1, "disagree": 0}, "mean_difference": 0.02, "mean_absolute_difference_as_percent_of_the_mean_size": 13.8, "mean_absolute_difference_in_changes_between_members_as_percent_of_their_mean_size": 0.0}, "rev-vdW-DF2 against r²SCAN+rVV10": {"on_each_member's_sign": {"agree": 2, "disagree": 0}, "on_each_pair's_order": {"agree": 1, "disagree": 0}, "mean_difference": -0.01, "mean_absolute_difference_as_percent_of_the_mean_size": 6.9, "mean_absolute_difference_in_changes_between_members_as_percent_of_their_mean_size": 22.2}, "CCSD(T) on a cluster against r²SCAN+rVV10": {"on_each_member's_sign": {"agree": 2, "disagree": 0}, "on_each_pair's_order": {"agree": 1, "disagree": 0}, "mean_difference": 0.085, "mean_absolute_difference_as_percent_of_the_mean_size": 58.6, "mean_absolute_difference_in_changes_between_members_as_percent_of_their_mean_size": 11.1}, "RPBE against r²SCAN+rVV10": {"on_each_member's_sign": {"agree": 2, "disagree": 0}, "on_each_pair's_order": {"agree": 0, "disagree": 1}, "mean_difference": 0.31, "mean_absolute_difference_as_percent_of_the_mean_size": 213.8, "mean_absolute_difference_in_changes_between_members_as_percent_of_their_mean_size": 177.8}}}, {"quantity": "the saddle's energy from the gas, in eV", "methods_and_checks": ["Plane-wave PAW DFT on slabs in the DFT code, with no zero-point terms. A learned potential proposed the structures, r²SCAN+rVV10 converged them, and any other method is a single point on those. This sort of step missed our check against measurements. Against the measured activation energy of acetylene's sticking on Si(001), with zero-point terms added and the lowest of our mechanisms, r²SCAN+rVV10 was 0.50 eV too low (311% of its size). On the same structures the error was 0.48 eV (302%) in HSE06-D3(BJ), 0.41 eV (255%) in rev-vdW-DF2, 0.01 eV (6%) in RPBE. An apparent activation energy of sticking is only a rough measure of the saddle's energy from the gas. RPBE has no dispersion term, so can put a state that dispersion binds, as it does a large adsorbed molecule, far too high. The methods' agreement is therefore also counted without it. A value “on a cluster” is a hybrid's on the slab, corrected to the named method on a cluster that is cut from it, and so isn't independent of that hybrid's."], "members": [{"member": "C₂H₂(g) → C₂H₂*", "r²SCAN+rVV10": -0.04, "CCSD(T) on a cluster": 0.03, "HSE06-D3(BJ)": -0.07, "rev-vdW-DF2": -0.06, "RPBE": 0.43, "ωB97M-V on a cluster": 0.04}, {"member": "C₂H₄(g) → C₂H₄*", "r²SCAN+rVV10": -0.1, "CCSD(T) on a cluster": -0.04, "HSE06-D3(BJ)": -0.14, "rev-vdW-DF2": -0.1, "RPBE": 0.49, "ωB97M-V": -0.03}, {"member": "SiCl₂(g) → SiCl₂*", "note": "A path with no barrier was found."}, {"member": "SiHCl(g) → SiHCl*", "note": "A path with no barrier was found."}, {"member": "SiH₂(g) → SiH₂*", "note": "A path with no barrier was found."}], "agreement": {"margin": 0.03, "all methods but CCSD(T) on a cluster and RPBE and ωB97M-V on a cluster": {"on_each_member's_sign": {"agree": 1, "disagree": 0, "too_close_to_tell": 1}, "on_each_pair's_order": {"agree": 1, "disagree": 0}}, "all methods": {"on_each_member's_sign": {"agree": 0, "disagree": 2}, "on_each_pair's_order": {"agree": 0, "disagree": 1}}, "HSE06-D3(BJ) against r²SCAN+rVV10": {"on_each_member's_sign": {"agree": 2, "disagree": 0}, "on_each_pair's_order": {"agree": 1, "disagree": 0}, "mean_difference": -0.035, "mean_absolute_difference_as_percent_of_the_mean_size": 50.0, "mean_absolute_difference_in_changes_between_members_as_percent_of_their_mean_size": 16.7}, "rev-vdW-DF2 against r²SCAN+rVV10": {"on_each_member's_sign": {"agree": 2, "disagree": 0}, "on_each_pair's_order": {"agree": 1, "disagree": 0}, "mean_difference": -0.01, "mean_absolute_difference_as_percent_of_the_mean_size": 14.3, "mean_absolute_difference_in_changes_between_members_as_percent_of_their_mean_size": 33.3}, "CCSD(T) on a cluster against r²SCAN+rVV10": {"on_each_member's_sign": {"agree": 1, "disagree": 0, "too_close_to_tell": 1}, "on_each_pair's_order": {"agree": 1, "disagree": 0}, "mean_difference": 0.065, "mean_absolute_difference_as_percent_of_the_mean_size": 92.9, "mean_absolute_difference_in_changes_between_members_as_percent_of_their_mean_size": 16.7}, "RPBE against r²SCAN+rVV10": {"on_each_member's_sign": {"agree": 0, "disagree": 2}, "on_each_pair's_order": {"agree": 0, "disagree": 1}, "mean_difference": 0.53, "mean_absolute_difference_as_percent_of_the_mean_size": 757.1, "mean_absolute_difference_in_changes_between_members_as_percent_of_their_mean_size": 200.0}}}, {"quantity": "the adsorption energy, in eV", "methods_and_checks": ["Plane-wave PAW DFT on slabs in the DFT code, with no zero-point terms. A learned potential proposed the structures, r²SCAN+rVV10 converged them, and any other method is a single point on those. This sort of step missed our check against measurements. Against the measured activation energy of acetylene's sticking on Si(001), with zero-point terms added and the lowest of our mechanisms, r²SCAN+rVV10 was 0.50 eV too low (311% of its size). On the same structures the error was 0.48 eV (302%) in HSE06-D3(BJ), 0.41 eV (255%) in rev-vdW-DF2, 0.01 eV (6%) in RPBE. An apparent activation energy of sticking is only a rough measure of the saddle's energy from the gas. RPBE has no dispersion term, so can put a state that dispersion binds, as it does a large adsorbed molecule, far too high. The methods' agreement is therefore also counted without it. A value “on a cluster” is a hybrid's on the slab, corrected to the named method on a cluster that is cut from it, and so isn't independent of that hybrid's."], "members": [{"member": "C₂H₂(g) → C₂H₂*", "r²SCAN+rVV10": -0.22, "CCSD(T) on a cluster": -0.25, "HSE06-D3(BJ)": -0.28, "rev-vdW-DF2": -0.23, "RPBE": 0.01, "ωB97M-V on a cluster": -0.25}, {"member": "C₂H₄(g) → C₂H₄*", "r²SCAN+rVV10": -0.2, "CCSD(T) on a cluster": -0.22, "HSE06-D3(BJ)": -0.26, "rev-vdW-DF2": -0.2, "RPBE": 0.15, "ωB97M-V": -0.24}], "agreement": {"margin": 0.03, "all methods but CCSD(T) on a cluster and RPBE and ωB97M-V on a cluster": {"on_each_member's_sign": {"agree": 2, "disagree": 0}, "on_each_pair's_order": {"agree": 0, "disagree": 0, "too_close_to_tell": 1}}, "all methods": {"on_each_member's_sign": {"agree": 0, "disagree": 1, "too_close_to_tell": 1}, "on_each_pair's_order": {"agree": 0, "disagree": 0, "too_close_to_tell": 1}}, "HSE06-D3(BJ) against r²SCAN+rVV10": {"on_each_member's_sign": {"agree": 2, "disagree": 0}, "on_each_pair's_order": {"agree": 0, "disagree": 0, "too_close_to_tell": 1}, "mean_difference": -0.06, "mean_absolute_difference_as_percent_of_the_mean_size": 28.6, "mean_absolute_difference_in_changes_between_members_as_percent_of_their_mean_size": null}, "rev-vdW-DF2 against r²SCAN+rVV10": {"on_each_member's_sign": {"agree": 2, "disagree": 0}, "on_each_pair's_order": {"agree": 0, "disagree": 0, "too_close_to_tell": 1}, "mean_difference": -0.005, "mean_absolute_difference_as_percent_of_the_mean_size": 2.4, "mean_absolute_difference_in_changes_between_members_as_percent_of_their_mean_size": null}, "CCSD(T) on a cluster against r²SCAN+rVV10": {"on_each_member's_sign": {"agree": 2, "disagree": 0}, "on_each_pair's_order": {"agree": 0, "disagree": 0, "too_close_to_tell": 1}, "mean_difference": -0.025, "mean_absolute_difference_as_percent_of_the_mean_size": 11.9, "mean_absolute_difference_in_changes_between_members_as_percent_of_their_mean_size": null}, "RPBE against r²SCAN+rVV10": {"on_each_member's_sign": {"agree": 0, "disagree": 1, "too_close_to_tell": 1}, "on_each_pair's_order": {"agree": 0, "disagree": 0, "too_close_to_tell": 1}, "mean_difference": 0.29, "mean_absolute_difference_as_percent_of_the_mean_size": 138.1, "mean_absolute_difference_in_changes_between_members_as_percent_of_their_mean_size": null}}}, {"quantity": "the reaction energy, in eV", "methods_and_checks": ["Plane-wave PAW DFT on slabs in the DFT code, with no zero-point terms. A learned potential proposed the structures, r²SCAN+rVV10 converged them, and any other method is a single point on those. This sort of step missed our check against measurements. Against the measured activation energy of acetylene's sticking on Si(001), with zero-point terms added and the lowest of our mechanisms, r²SCAN+rVV10 was 0.50 eV too low (311% of its size). On the same structures the error was 0.48 eV (302%) in HSE06-D3(BJ), 0.41 eV (255%) in rev-vdW-DF2, 0.01 eV (6%) in RPBE. An apparent activation energy of sticking is only a rough measure of the saddle's energy from the gas. RPBE has no dispersion term, so can put a state that dispersion binds, as it does a large adsorbed molecule, far too high. The methods' agreement is therefore also counted without it. A value “on a cluster” is a hybrid's on the slab, corrected to the named method on a cluster that is cut from it, and so isn't independent of that hybrid's."], "members": [{"member": "C₂H₂(g) → C₂H₂*", "r²SCAN+rVV10": -1.38, "CCSD(T) on a cluster": -1.24, "HSE06-D3(BJ)": -1.5, "rev-vdW-DF2": -1.28, "RPBE": -0.7, "ωB97M-V on a cluster": -1.27}, {"member": "C₂H₄(g) → C₂H₄*", "r²SCAN+rVV10": -0.9, "CCSD(T) on a cluster": -0.91, "HSE06-D3(BJ)": -1.02, "rev-vdW-DF2": -0.78, "RPBE": -0.11, "ωB97M-V": -0.94}, {"member": "SiCl₂(g) → SiCl₂*", "r²SCAN+rVV10": -2.59, "CCSD(T) on a cluster": -2.6, "HSE06-D3(BJ)": -2.82, "rev-vdW-DF2": -2.31, "RPBE": -1.48, "ωB97M-V": -2.47}, {"member": "SiHCl(g) → SiHCl*", "r²SCAN+rVV10": -3.15, "CCSD(T) on a cluster": -3.09, "HSE06-D3(BJ)": -3.31, "rev-vdW-DF2": -2.87, "RPBE": -2.2, "ωB97M-V": -3.0}, {"member": "SiH₂(g) → SiH₂*", "note": "Its own record lists a doubt.", "r²SCAN+rVV10": -3.48, "CCSD(T) on a cluster": -3.39, "HSE06-D3(BJ)": -3.61, "rev-vdW-DF2": -3.24, "RPBE": -2.7, "ωB97M-V": -3.33}], "agreement": {"margin": 0.03, "all methods but CCSD(T) on a cluster and RPBE and ωB97M-V on a cluster": {"on_each_member's_sign": {"agree": 5, "disagree": 0}, "on_each_pair's_order": {"agree": 10, "disagree": 0}}, "all methods": {"on_each_member's_sign": {"agree": 5, "disagree": 0}, "on_each_pair's_order": {"agree": 10, "disagree": 0}}, "HSE06-D3(BJ) against r²SCAN+rVV10": {"on_each_member's_sign": {"agree": 5, "disagree": 0}, "on_each_pair's_order": {"agree": 10, "disagree": 0}, "mean_difference": -0.152, "mean_absolute_difference_as_percent_of_the_mean_size": 6.6, "mean_absolute_difference_in_changes_between_members_as_percent_of_their_mean_size": 3.8}, "rev-vdW-DF2 against r²SCAN+rVV10": {"on_each_member's_sign": {"agree": 5, "disagree": 0}, "on_each_pair's_order": {"agree": 10, "disagree": 0}, "mean_difference": 0.204, "mean_absolute_difference_as_percent_of_the_mean_size": 8.9, "mean_absolute_difference_in_changes_between_members_as_percent_of_their_mean_size": 7.5}, "ωB97M-V against r²SCAN+rVV10": {"on_each_member's_sign": {"agree": 4, "disagree": 0}, "on_each_pair's_order": {"agree": 6, "disagree": 0}, "mean_difference": 0.095, "mean_absolute_difference_as_percent_of_the_mean_size": 4.5, "mean_absolute_difference_in_changes_between_members_as_percent_of_their_mean_size": 7.2}, "CCSD(T) on a cluster against r²SCAN+rVV10": {"on_each_member's_sign": {"agree": 5, "disagree": 0}, "on_each_pair's_order": {"agree": 10, "disagree": 0}, "mean_difference": 0.054, "mean_absolute_difference_as_percent_of_the_mean_size": 2.7, "mean_absolute_difference_in_changes_between_members_as_percent_of_their_mean_size": 5.8}, "RPBE against r²SCAN+rVV10": {"on_each_member's_sign": {"agree": 5, "disagree": 0}, "on_each_pair's_order": {"agree": 10, "disagree": 0}, "mean_difference": 0.862, "mean_absolute_difference_as_percent_of_the_mean_size": 37.5, "mean_absolute_difference_in_changes_between_members_as_percent_of_their_mean_size": 14.9}}}]}